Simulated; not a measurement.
{"formula": "K2Li2TiSe4", "space_group": "I-42m", "property": "band gap under pressure", "method": {"name": "r²SCAN+rVV10, from cells of slightly less and more volume with the shape and atoms relaxed, at 0 K", "program": "dft", "known_error": "In our tests of r²SCAN on nine mostly stiff crystals without moments, the gap's dE/d ln V was on average 1.0 eV from the measured one and its dE/dP 7 meV per GPa, though a soft crystal's error per GPa can be many times that."}, "notes": ["The remaining notes are on the crystal's structure and ground state.", "The gap in r²SCAN+rVV10 is typically 20 to 30% too narrow, by our tests."], "caution": "Some of these results are doubtful; see the notes after them.", "values": {"gap_slope_with_pressure_meV_per_GPa": -2.3, "gap_slope_with_log_volume_eV": 0.05, "least_direct_gap_slope_with_log_volume_eV": -0.29, "hydrostatic_bulk_modulus_GPa": 20.0}, "structure": {"cell": {"a": 6.403, "c": 14.108}, "sites": [["K", "4e", 0, 0, 0.2786], ["Li", "4c", 0, 0.5, 0], ["Ti", "2a", 0, 0, 0], ["Se", "8i", 0.2181, 0.2181, 0.0934]], "relaxed_in": "r²SCAN+rVV10", "starting_structure": "a calculated one, made by putting other elements into a structure from the Materials Project or the Crystallography Open Database and relaxing it with the learned potential PET-OMat"}, "ground_state": {"method": "r²SCAN+rVV10", "program": "dft", "energy_above_hull_meV_per_atom": 70, "band_gap_eV": 2.52, "magnetic_order": "none"}, "notes_on_the_results": {"notes": ["With 2% less and more volume (steps of 0.02 in ln V), and the shape and atoms relaxed, the pressure changes by +0.42 and −0.38 GPa, which is a bulk modulus of 20.0 GPa. Each 1% of volume changes a by 0.40% and c by 0.20%.", "The r²SCAN+rVV10 gap changes by −1 meV when squeezed and by +1 meV when stretched, so dE/d ln V is 0.05 eV and dE/dP is −2.3 meV per GPa.", "The least direct gap changes by +6 meV when squeezed and by −6 meV when stretched, so its dE/d ln V is −0.29 eV and its dE/dP is 14.6 meV per GPa.", "In this method a strain lowers the structure's energy, so it is mechanically unstable, and these results are for it with its symmetry kept.", "A slope of under 1 eV in the volume is within the method's error, so even its sign is unsure.", "The remaining notes are on the crystal's structure and ground state.", "The crystal lies 70 meV per atom above another structure of this formula, one from our own calculations in space group P2/c."]}, "run_times": {"this_property": ["r²SCAN+rVV10 relaxation in a fixed cell, 5 runs (9 atoms, 147 k-points): from 9 s to 35 s (both of those: 3 steps) on 16 vCPUs (Intel Xeon), summing to 80 s.", "r²SCAN+rVV10 single point with band energies, 3 runs (9 atoms, 32 k-points, bands at 33 k-points): 16 to 25 s each on 4 vCPUs (Intel Xeon), summing to 57 s.", "Together these used 25 vCPU-minutes."]}}